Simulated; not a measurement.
{"material": "Al(111) on Si-ended Mo₅Si₃(110) (W₅Si₃ structure)", "family": "metal films on ceramics with which they would react", "design": {"metal": "Al(111)", "substrate": "Mo5Si3(110):Si"}, "interface": "Al(111) on Si-ended Mo₅Si₃(110) (W₅Si₃ structure)", "metal_structure": "fcc", "model": "A clean film on a clean face, at 0 K. It is strained to a common cell with at least six of its atoms to a layer, and never to a smaller one or a multiple of that, even where the two lattices match, so it usually meets the face at many different sites. The work of adhesion is the work to part them, or twice the metal's surface energy if that is less. The contact angle follows from it by the Young–Dupré equation.", "method": "r²SCAN+rVV10 with PAW at 450 eV, in the DFT code. The learned potential PET-MAD searched for the face's reconstruction and the film's placing, and DFT relaxed the lowest that it found, with the ceramic's lower half held and the film's outer layers rigid. There is no dipole correction. Each material's crystal and surface energy, and an insulator's band edges, were calculated once beforehand, and aren't among this design's timed runs.", "check_against_measurements": {"summary": "This method failed its check. On 45 pairs that would react, changes in the work of adhesion were 1.3 J/m² from those of liquid drops, mostly read at second hand, where 0.45 was allowed and predicting none gives 0.94. Under half of the large changes had the right sign. The drops' works were divided by 0.78, for temperature. A real drop lies on the products of its reaction, while this film lies on the unreacted crystal. The angle was not scored, and the height and any barrier are unchecked.", "properties": {}}, "warnings": ["This face's ending names its highest atoms, or an ionic crystal's highest cation, which needn't make up its whole outer plane."], "work_of_adhesion_J_per_m2": 2.06, "work_to_part_J_per_m2": 2.15, "work_to_part_before_sides_relax_J_per_m2": 2.46, "work_to_part_by_PET_MAD_J_per_m2": 1.78, "given_back_as_sides_relax_J_per_m2": {"film": 0.24, "ceramic": 0.07}, "contact_angle_degrees": 0, "metal_surface_energy_J_per_m2": 1.03, "ceramic_surface_energy_mean_of_both_faces_J_per_m2": 2.82, "first_layer_above_highest_ceramic_atom_angstrom": 1.78, "first_layer_to_nearest_ceramic_atom": {"Al–Mo": {"least_angstrom": 2.69, "mean_angstrom": 3.17, "film_atoms": 10, "film_atoms_near_the_least": 6, "near_means_within_angstrom": 0.35}, "Al–Si": {"least_angstrom": 2.48, "mean_angstrom": 2.62, "film_atoms": 10, "film_atoms_near_the_least": 10, "near_means_within_angstrom": 0.35}}, "in_the_top_angstrom_of_a_cell_of_the_bare_face": "3 Si", "area_angstrom2": 66.5, "film_principal_strains": [0.0304, -0.0638], "angle_as_laid_between_film_shortest_in_plane_bond_and_face_shortest_repeat_degrees": 14.2, "k_mesh": [4, 3, 1], "crystals": ["Mo₅Si₃ is indexed in I4/mcm, with a = 9.626 Å, c = 4.884 Å, as DFT relaxed it. It started from the Crystallography Open Database's entry 1537674, which PET-MAD relaxed first."], "structure_relaxed_by_PET_MAD": {"cell_angstrom": [[-5.582, 4.597, 0.0], [-3.298, -9.194, 0.0], [0.0, 0.0, 32.571]], "elements": ["Mo", "Mo", "Mo", "Mo", "Si", "Si", "Mo", "Mo", "Mo", "Mo", "Mo", "Mo", "Mo", "Mo", "Si", "Si", "Si", "Si", "Mo", "Mo", "Mo", "Mo", "Si", "Si", "Mo", "Mo", "Mo", "Mo", "Si", "Si", "Si", "Si", "Mo", "Mo", "Mo", "Mo", "Si", "Si", "Mo", "Mo", "Mo", "Mo", "Mo", "Mo", "Mo", "Mo", "Si", "Si", "Si", "Si", "Mo", "Mo", "Mo", "Mo", "Si", "Si", "Mo", "Mo", "Mo", "Mo", "Si", "Si", "Si", "Si", "Al", "Al", "Al", "Al", "Al", "Al", "Al", "Al", "Al", "Al", "Al", "Al", "Al", "Al", "Al", "Al", "Al", "Al", "Al", "Al", "Al", "Al", "Al", "Al", "Al", "Al", "Al", "Al", "Al", "Al", "Al", "Al", "Al", "Al", "Al", "Al", "Al", "Al", "Al", "Al"], "positions_angstrom": [[-2.861, -1.568, 5.73], [-4.51, -6.165, 5.73], [-5.196, -0.731, 5.73], [-6.845, -5.328, 5.73], [-4.852, -3.448, 5.5], [-3.203, 1.149, 5.5], [-7.101, -2.641, 6.611], [-5.452, 1.956, 6.611], [-2.604, -4.255, 6.611], [-0.955, 0.342, 6.611], [-4.445, -2.312, 7.953], [-2.796, 2.285, 7.953], [-5.26, -4.584, 7.953], [-3.611, 0.013, 7.953], [-1.875, -1.922, 7.956], [-3.524, -6.519, 7.956], [-6.181, -0.377, 7.956], [-7.83, -4.974, 7.956], [-2.591, -4.259, 9.276], [-0.942, 0.338, 9.276], [-7.114, -2.636, 9.277], [-5.465, 1.96, 9.277], [-4.852, -3.448, 10.231], [-3.203, 1.149, 10.231], [-5.316, -0.687, 10.335], [-6.965, -5.284, 10.335], [-2.74, -1.611, 10.335], [-4.389, -6.208, 10.335], [-1.237, -3.448, 11.35], [-2.886, -8.044, 11.35], [-0.412, -1.149, 11.35], [-2.061, -5.746, 11.35], [-3.575, -3.908, 12.371], [-1.924, 0.691, 12.366], [-6.128, -2.993, 12.372], [-4.48, 1.605, 12.357], [-4.035, -1.16, 12.467], [-5.674, -5.746, 12.465], [-6.29, -0.348, 13.401], [-7.934, -4.93, 13.407], [-1.772, -1.959, 13.396], [-3.413, -6.562, 13.408], [-5.258, -4.608, 14.791], [-3.614, -0.004, 14.77], [-4.433, -2.304, 14.801], [-6.098, -6.892, 14.77], [-2.694, -4.228, 14.787], [-1.056, 0.377, 14.785], [-6.996, -2.678, 14.802], [-5.363, 1.922, 14.75], [-1.783, -1.94, 16.09], [-3.462, -6.57, 16.105], [-6.248, -0.355, 16.1], [-7.908, -4.936, 16.098], [-3.989, -1.143, 17.141], [-5.704, -5.782, 17.143], [-6.077, -3.025, 17.244], [-4.502, 1.578, 17.15], [-3.593, -3.915, 17.221], [-1.956, 0.7, 17.221], [-5.979, 3.466, 18.132], [-7.625, -1.174, 18.058], [-6.873, 1.183, 18.108], [-8.44, -3.46, 18.134], [-9.538, -2.397, 20.176], [-10.984, -4.791, 19.92], [-12.714, -6.973, 19.607], [-10.809, -0.049, 19.54], [-12.193, -2.408, 19.494], [-13.812, -4.6, 19.469], [-12.154, 2.248, 20.065], [-7.969, -4.744, 20.317], [-9.529, -7.0, 20.38], [-8.012, 0.01, 20.209], [-8.11, -1.601, 22.433], [-9.704, -3.946, 22.387], [-11.272, -6.199, 22.397], [-9.526, 0.701, 22.314], [-11.037, -1.62, 22.408], [-12.602, -3.871, 21.984], [-14.062, -6.147, 22.318], [-12.278, 0.742, 22.476], [-13.818, -1.594, 22.574], [-9.862, -8.502, 22.517], [-6.653, -0.874, 24.767], [-8.2, -3.173, 24.767], [-9.748, -5.471, 24.767], [-11.296, -7.77, 24.767], [-9.545, -0.874, 24.767], [-11.093, -3.173, 24.767], [-12.641, -5.471, 24.767], [-10.89, 1.424, 24.767], [-12.438, -0.874, 24.767], [-13.986, -3.173, 24.767], [-9.613, -2.407, 27.071], [-11.161, -4.705, 27.071], [-12.708, -7.004, 27.071], [-10.958, -0.108, 27.071], [-12.506, -2.407, 27.071], [-14.053, -4.705, 27.071], [-12.303, 2.19, 27.071], [-8.268, -4.705, 27.071], [-9.816, -7.004, 27.071], [-8.065, -0.108, 27.071]]}, "structure_relaxed_by_DFT": {"cell_angstrom": [[-5.582, 4.597, 0.0], [-3.298, -9.194, 0.0], [0.0, 0.0, 32.571]], "elements": ["Mo", "Mo", "Mo", "Mo", "Si", "Si", "Mo", "Mo", "Mo", "Mo", "Mo", "Mo", "Mo", "Mo", "Si", "Si", "Si", "Si", "Mo", "Mo", "Mo", "Mo", "Si", "Si", "Mo", "Mo", "Mo", "Mo", "Si", "Si", "Si", "Si", "Mo", "Mo", "Mo", "Mo", "Si", "Si", "Mo", "Mo", "Mo", "Mo", "Mo", "Mo", "Mo", "Mo", "Si", "Si", "Si", "Si", "Mo", "Mo", "Mo", "Mo", "Si", "Si", "Mo", "Mo", "Mo", "Mo", "Si", "Si", "Si", "Si", "Al", "Al", "Al", "Al", "Al", "Al", "Al", "Al", "Al", "Al", "Al", "Al", "Al", "Al", "Al", "Al", "Al", "Al", "Al", "Al", "Al", "Al", "Al", "Al", "Al", "Al", "Al", "Al", "Al", "Al", "Al", "Al", "Al", "Al", "Al", "Al", "Al", "Al", "Al", "Al"], "positions_angstrom": [[-2.861, -1.568, 5.73], [-4.51, -6.165, 5.73], [-5.196, -0.731, 5.73], [-6.845, -5.328, 5.73], [-4.852, -3.448, 5.5], [-3.203, 1.149, 5.5], [-7.101, -2.641, 6.611], [-5.452, 1.956, 6.611], [-2.604, -4.255, 6.611], [-0.955, 0.342, 6.611], [-4.445, -2.312, 7.953], [-2.796, 2.285, 7.953], [-5.26, -4.584, 7.953], [-3.611, 0.013, 7.953], [-1.875, -1.922, 7.956], [-3.524, -6.519, 7.956], [-6.181, -0.377, 7.956], [-7.83, -4.974, 7.956], [-2.591, -4.259, 9.276], [-0.942, 0.338, 9.276], [-7.114, -2.636, 9.277], [-5.465, 1.96, 9.277], [-4.852, -3.448, 10.231], [-3.203, 1.149, 10.231], [-5.316, -0.687, 10.335], [-6.965, -5.284, 10.335], [-2.74, -1.611, 10.335], [-4.389, -6.208, 10.335], [-1.237, -3.448, 11.35], [-2.886, -8.044, 11.35], [-0.412, -1.149, 11.35], [-2.061, -5.746, 11.35], [-3.567, -3.912, 12.355], [-1.917, 0.689, 12.348], [-6.136, -2.987, 12.356], [-4.486, 1.609, 12.347], [-4.03, -1.156, 12.479], [-5.671, -5.739, 12.478], [-6.294, -0.335, 13.378], [-7.942, -4.931, 13.38], [-1.762, -1.961, 13.377], [-3.407, -6.566, 13.384], [-5.256, -4.606, 14.771], [-3.615, -0.004, 14.757], [-4.428, -2.297, 14.778], [-6.087, -6.89, 14.751], [-2.707, -4.218, 14.757], [-1.064, 0.38, 14.753], [-6.983, -2.685, 14.764], [-5.344, 1.926, 14.735], [-1.78, -1.934, 16.073], [-3.448, -6.566, 16.075], [-6.247, -0.356, 16.055], [-7.902, -4.937, 16.063], [-3.996, -1.131, 17.14], [-5.692, -5.776, 17.125], [-6.058, -3.004, 17.21], [-4.478, 1.582, 17.129], [-3.572, -3.907, 17.197], [-1.935, 0.7, 17.18], [-5.966, 3.466, 18.112], [-7.609, -1.173, 18.014], [-6.839, 1.178, 18.071], [-8.419, -3.466, 18.09], [-9.515, -2.387, 20.134], [-10.998, -4.755, 19.886], [-12.706, -6.968, 19.546], [-10.81, -0.038, 19.507], [-12.191, -2.384, 19.471], [-13.819, -4.592, 19.517], [-12.149, 2.248, 20.018], [-7.994, -4.745, 20.285], [-9.589, -6.985, 20.36], [-8.014, 0.018, 20.152], [-8.126, -1.605, 22.408], [-9.715, -3.949, 22.357], [-11.29, -6.221, 22.362], [-9.554, 0.687, 22.277], [-11.057, -1.619, 22.358], [-12.6, -3.874, 22.027], [-14.077, -6.163, 22.311], [-12.296, 0.739, 22.443], [-13.843, -1.596, 22.538], [-9.866, -8.513, 22.483], [-6.656, -0.87, 24.73], [-8.204, -3.169, 24.73], [-9.752, -5.467, 24.73], [-11.3, -7.766, 24.73], [-9.549, -0.87, 24.73], [-11.097, -3.169, 24.73], [-12.644, -5.467, 24.73], [-10.894, 1.428, 24.73], [-12.442, -0.87, 24.73], [-13.989, -3.169, 24.73], [-9.617, -2.403, 27.033], [-11.164, -4.701, 27.033], [-12.712, -7.0, 27.033], [-10.962, -0.104, 27.033], [-12.509, -2.403, 27.033], [-14.057, -4.701, 27.033], [-12.306, 2.194, 27.033], [-8.272, -4.701, 27.033], [-9.819, -7.0, 27.033], [-8.069, -0.104, 27.033]]}, "work_of_adhesion_is_capped": "The calculated work to part is larger than the metal's own work of cohesion, so the work of adhesion is the latter. The work to part is the interface's, and a margin of under about 0.1 J/m² doesn't settle which would break first.", "notes_on_the_results": {"warnings": ["By PET-MAD's energies of known phases, these two would react, by 0.20 eV an atom. This is their contact before any new phase has grown."]}, "run_times": ["search of a film's placings with PET-MAD (104 atoms): 94 s on 16 vCPUs (AMD EPYC).", "r²SCAN+rVV10 relaxation of a slab, 5 runs (40 to 104 atoms): 26 to 300 s each on 16 vCPUs (AMD EPYC, Intel Xeon)."]}